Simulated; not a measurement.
{"formula": "Hf2Fe3Ge", "space_group": "R-3m", "property": "orbital make-up of the electronic states", "method": {"name": "r²SCAN, with Löwdin's projections of the states", "program": "our DFT code", "known_error": "In our tests on 61 crystals, our DFT code and VASP agreed within 0.05 eV on a centre and 1 point on a share nine times in ten, but another choice of orbitals often changes a share by 10 to 60% of itself, and typically moves a centre by 0.1 eV, or by 0.3 for an early metal's d and 0.7 for a metal's p."}, "notes": ["Our DFT code projects the states on free atoms' orbitals, made orthogonal by Löwdin's method, and our own script averages over energy, so counts and shares are approximate.", "A shell's centre is the mean energy of the middle 80% of its filled states, over all its element's atoms, and its marks are the means around their 10% and 90% points. Its count includes its share of the bonds, so a formally empty shell has one too.", "Energies are from the Fermi level, and states are counted down to −12 eV, or −17 for Hf 5d, Ge 4s and Ge 4p. A shell may have gaps between its marks, so its centre is a mean and needn't be a level. Weight in a distant band can pull a mark far out, and the centre too.", "Densities of states are of both spins, and are converged to about 5%, except beside narrow peaks and in dips. Those at the Fermi level are averaged over about 0.1 eV, so beside a steep edge they take in its tail.", "The rest of the states lies in shells that aren't named, such as most elements' outer s, or in no orbital, as between the atoms. Most metals' empty p shells aren't projected on, so their neighbours' counts and shares take in part of that weight.", "These states are calculated without spin–orbit coupling, which would split Hf 5d.", "The remaining notes are on the crystal's structure and ground state.", "r²SCAN puts the magnetic metals Cr, Fe and Co too low in energy beside many of their compounds, so one that has been made can seem unstable, most of all where that element is among its competing phases.", "r²SCAN can give a metal moments that are too large, or that the real one lacks, and can choose the wrong order."], "caution": "The crystal's structure or ground state is in some doubt; see the notes after the results.", "values": {"filled_shells": {"Hf 5d": {"electrons_per_atom": 3.2, "centre_eV": -2.34, "lower_mark_eV": -5.6, "upper_mark_eV": -0.5}, "Fe 3d": {"electrons_per_atom": 6.8, "centre_eV": -2.41, "lower_mark_eV": -4.1, "upper_mark_eV": -0.8}, "Ge 4s": {"electrons_per_atom": 1.3, "centre_eV": -9.85, "lower_mark_eV": -10.8, "upper_mark_eV": -4.2}, "Ge 4p": {"electrons_per_atom": 3.2, "centre_eV": -4.19, "lower_mark_eV": -6.3, "upper_mark_eV": -1.5}}, "states_at_the_fermi_level_per_eV_per_atom": 0.39, "mean_states_per_eV_per_atom_in_ranges_from_the_fermi_level": {"−1.5 to 0 eV": 0.97, "−0.3 to 0 eV": 0.5, "0 to 0.3 eV": 0.39, "0 to 1.5 eV": 0.81}, "shares_at_the_fermi_level_percent": {"Fe 3d": 46, "Hf 5d": 35, "Ge 4p": 6, "Ge 4s": 1, "the rest": 12}, "states_at_the_fermi_level_per_eV_per_atom_of_its_element": {"Hf 5d": 0.42, "Fe 3d": 0.36, "Ge 4s": 0.013, "Ge 4p": 0.14}}, "structure": {"cell": {"a": 4.959, "c": 12.36}, "sites": [["Hf", "6c", 0, 0, 0.3782], ["Fe", "9d", 0.5, 0, 0.5], ["Ge", "3a", 0, 0, 0]], "relaxed_in": "r²SCAN", "starting_structure": "a calculated one from the Alexandria database"}, "ground_state": {"method": "r²SCAN", "program": "our DFT code", "energy_above_hull_meV_per_atom": 40, "magnetic_order": "ferromagnetic"}, "notes_on_the_results": {"notes": ["Within 1.5 eV of the Fermi level the density of states, per eV and atom and averaged over about 0.1 eV, is highest (1.48) at −1.45 eV. Within 1.5 eV of the Fermi level it is lowest (0.38) at +0.10 eV.", "The remaining notes are on the crystal's structure and ground state.", "Another structure of this formula, one built by analogy with a form of Zr₂Fe₃Ge, in space group P6_3/mmc, lies 30 meV per atom below the crystal."]}, "run_times": {"this_property": ["Our DFT code, r²SCAN single point with density of states (6 atoms, 9×9×9 k-mesh, 16×16×16 k-mesh for the density of states, spin-polarised): 57 s on 16 vCPUs (Intel Xeon)."]}}